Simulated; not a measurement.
{"title": "Selective deposition: the packing of a layer of SiMe₂Cl₂ [dichlorodimethylsilane] on amorphous Si₃N₄ with 4.3 NH₂ and 4.3 NH per nm²", "series": [{"series": "Selective deposition: a layer of SiMe₂Cl₂ [dichlorodimethylsilane] on each surface", "what_changes": "the surface"}, {"series": "Selective deposition: a layer of each inhibitor on amorphous Si₃N₄ with 4.3 NH₂ and 4.3 NH per nm²", "what_changes": "the inhibitor"}], "layer": "a layer of SiC₂H₆Cl from SiMe₂Cl₂, held by Si–N bonds, in place of some of the face's H", "equation": "SiMe₂Cl₂ + H* → SiC₂H₆Cl* + HCl", "notation": "A star marks what is bound to the surface.", "method": {"slab": "The slab was cut from a glass that learned NEP potentials quenched from the melt, and that r²SCAN+rVV10 relaxed to zero stress. Its lower part is held, and the cut bonds there are capped with H. The learned PET-MAD-S 1.6 annealed both the glass and the slab's top, and r²SCAN+rVV10 then chose among several forms. For this record DFT relaxed all but the 39 held atoms of the slab's 105 (Si₃₁N₄₆H₂₈), in a periodic cell of 10.73 by 10.87 Å at 87° (1.16 nm²) that is 25 Å high.", "dft": "Plane-wave PAW DFT, with a cutoff of 510 eV (around which the plane waves fade out), the Γ point alone, Gaussian smearing of 0.01 eV and a dipole correction. Each gas is one molecule in a box, at the same cutoff. Structures were converged on r²SCAN+rVV10's own forces, nearly always to 0.04 eV/Å, and to 0.1 unless a doubt says otherwise, by our optimiser, in which a learned potential only chooses the next point. Each energy is then a single point with a search for lower electronic states, magnetic ones included. The values in HSE06-D3(BJ), optB88-vdW, rev-vdW-DF2 and ωB97M-V are such single points on r²SCAN+rVV10's structures, and not those methods' own minima or saddles.", "form": "Its form is the product of a first reaction on the clean face: exchange of its Cl with the face's N–H. Our rule on r²SCAN+rVV10's rates picked it as the likeliest to last, of the forms that were calculated.", "search": "Molecules were added one at a time, from 333 starts in all, which the potential PET-MAD (PET-MAD-S 1.6, learned from r²SCAN without spin), with D3(BJ) added, relaxed and ranked. In that search each took the lowest site that was left, and the earlier ones kept theirs, though DFT may have preferred other sites at each coverage. The best were also annealed from 450 K with a second learned potential. At each listed coverage DFT took a few steps from the best few of each search, and relaxed the lowest. A lower packing may exist."}, "known_errors": ["This method's transition states missed our check against measurements: r²SCAN+rVV10 put 18 of 19, mostly of small molecules on silicon and metals, lower against the gas than experiments do, and was off by 0.38 eV on average (76% of their mean size, or 3.7 decades in a rate at 250 °C), and rev-vdW-DF2 by 0.30 eV (59%). A second check judged r²SCAN+rVV10's mean errors by pass marks that we fixed beforehand. Its measurements are mostly of small molecules, and its desorptions mostly of weakly bound ones, near 200 K. The 55 free-energy barriers to desorption from metals were 22% off, mostly too high, which passes, but is no better than guessing one value for all (rev-vdW-DF2 was 30% off, mostly too low, and misses). Without Au and Ag r²SCAN+rVV10's error is 32%, which would miss. The 31 on bare oxides and graphite were 18% off, which passes (rev-vdW-DF2 was 29% off, and misses). The 20 prefactors of desorption were 1.5 decades off, mostly too high, which only just passes, but is no better than guessing one value for all. The 16 free-energy barriers to a first reaction on metals were 26% off, mostly too low, which misses (rev-vdW-DF2 was 26% off, mostly too low, and misses). The 14 free-energy barriers to a layer's decomposition on metals were 51% off, mostly too high, which misses, and is no better than guessing one value for all (rev-vdW-DF2 was 50% off, and misses). The worst was four times too high, in a perfect layer that left its fragments no free site, and 3 more layers gave no value. The 10 chances that a precursor reacts at a collision were 4.2 decades off, too high in 8, which misses, and is no better than guessing one value for all (rev-vdW-DF2 was 4.0 decades off, too high in 8, and misses). About half of those references are our estimates from the dose that saturates a face, whereas the calculation is for its best site. The 12 chances that H₂ or CH₄ reacts at a collision with a metal were 1.6 decades off, too high in 12, which passes (rev-vdW-DF2 was 1.0 decades off, too high in 10, and passes). The 43 full layers' densities were 27% off, which misses. On metals the outcome was right for 42 of 43 molecules that react on heating, and 18 of 27 that leave whole, which misses. Another 5 of its slowest cases hadn't ended. No rate was checked for a precursor of Mo, Ru or Hf, on a native oxide, or for any precursor on a layer.", "Of 30 random early layers that were searched again, twice as hard and from another seed, 28 (nine on conductors) were compared in r²SCAN+rVV10, as the other two had since been given another form. The full layer's count changed in 10 (36%), by one molecule in seven and by two in three, so its density is rough. At the same coverage the mean energy of adding moved by 0.05 eV on average (4% of its mean size), either way. The first molecule's moved by over 0.1 eV in five, and by 0.69 eV (32%) at most.", "This is one patch of 1.2 nm² of one glass, whose sites differ from each other and from other patches'. Its top has tetrahedra that share an edge, which may be unusually reactive.", "Every molecule takes one form, that of the first on the clean face, and counts only if it lies about as close to the face as that. Later reactions, such as further bonds to the face or cross-links, are left out, as are the barriers to adding each molecule. The cell holds a whole number of molecules, so the density comes in steps of 0.86 per nm². A real layer has disorder and gaps that so small a cell can't show.", "Energies are electronic ones, extrapolated to no smearing, with no zero-point, thermal or entropy terms and no spin–orbit coupling. They hold for this slab and coverage, and the slab's size wasn't varied for this case.", "These are calculated steps on ideal slabs, and no forecast of whether or where a film grows, even where the methods agree. A rule that we built on such steps called 22 of 50 published cases of selective deposition rightly (44%), where always saying “no selectivity” gets 25.", "The Si₃N₄ slab isn't in its lowest form. The values here count from the slab as it was prepared, unless they say otherwise."], "coverages": {"about": "An energy of adding is the equation's, for each molecule that was added since the row before, and is negative where that is favourable. Heights are those of each molecule's top atom above the clean face's four highest heavy atoms. The hidden share and the widest opening (a circle's diameter) are of the molecules' van der Waals spheres, seen from straight above. The spacing is the mean distance to the nearest molecule's foot. Charges are Bader's, for each molecule's largest fragment. All but the energies are r²SCAN+rVV10's.", "in_order": [{"molecules": 0, "per_nm2": 0.0, "protons_on_the_face": {"N–H": 15}, "dipole_e_Å": 0.48, "levels_from_the_vacuum_eV": {"highest_filled": -4.53, "lowest_empty": -0.76}}, {"molecules": 1, "per_nm2": 0.9, "energy_of_adding_eV": {"r²SCAN+rVV10": -0.2, "rev-vdW-DF2": -0.19, "optB88-vdW": -0.33, "HSE06-D3(BJ)": -0.38, "ωB97M-V": -0.32}, "bonds_to_the_face": {"Si–N": {"for_each_molecule": 1.0, "mean_Å": 1.68}}, "heights_Å": [3.4], "spacing_Å": 10.7, "hidden_share": 0.28, "widest_opening_Å": 8.1, "charge_e": 0.77, "protons_on_the_face": {"N–H": 14}, "dipole_e_Å": 0.35, "levels_from_the_vacuum_eV": {"highest_filled": -4.74, "lowest_empty": -0.88}}, {"molecules": 2, "per_nm2": 1.7, "bonds_to_the_face": {"Si–N": {"for_each_molecule": 1.0, "mean_Å": 1.7}}, "heights_Å": [3.4, 3.5], "spacing_Å": 6.8, "hidden_share": 0.55, "widest_opening_Å": 4.3, "charge_e": 0.78, "protons_on_the_face": {"N–H": 13}, "dipole_e_Å": 0.24, "levels_from_the_vacuum_eV": {"highest_filled": -4.89, "lowest_empty": -0.96}}, {"molecules": 3, "per_nm2": 2.6, "is": "the full layer", "bonds_to_the_face": {"Si–N": {"for_each_molecule": 1.0, "mean_Å": 1.71}}, "heights_Å": [2.9, 3.3, 3.6], "spacing_Å": 5.0, "hidden_share": 0.76, "widest_opening_Å": 4.3, "charge_e": 0.79, "protons_on_the_face": {"N–H": 12}, "dipole_e_Å": 0.01, "levels_from_the_vacuum_eV": {"highest_filled": -5.22, "lowest_empty": -1.21}}, {"molecules": 4, "per_nm2": 3.4, "is": "one more than the full layer", "bonds_to_the_face": {"Si–N": {"for_each_molecule": 1.0, "mean_Å": 1.72}}, "heights_Å": [3.4, 3.5, 3.6, 4.2], "spacing_Å": 4.8, "hidden_share": 0.96, "widest_opening_Å": 0.9, "charge_e": 0.79, "protons_on_the_face": {"N–H": 11}, "dipole_e_Å": 0.07, "levels_from_the_vacuum_eV": {"highest_filled": -5.13, "lowest_empty": -1.12}}]}, "full_layer": {"criterion": "By our own criterion the layer is full once further molecules would each gain over 0.5 eV less than the first, on average. That is the least limit that we use.", "molecules": 3, "per_nm2": 2.6, "count_by_each_method_among_the_listed_coverages": {"r²SCAN+rVV10": 3, "rev-vdW-DF2": 3, "optB88-vdW": 3, "HSE06-D3(BJ)": 3, "ωB97M-V": 3}}, "values": [{"quantity": "the energy of adding the first molecule", "eV": {"r²SCAN+rVV10": -0.2, "rev-vdW-DF2": -0.19, "optB88-vdW": -0.33, "HSE06-D3(BJ)": -0.38, "ωB97M-V": -0.32}, "agreement": "The slab's 5 methods with dispersion agree on the sign, and span 0.19 eV, or 95% of r²SCAN+rVV10's value."}, {"quantity": "the mean energy of adding a molecule, up to the full layer", "eV": {"r²SCAN+rVV10": 0.02, "rev-vdW-DF2": 0.04, "optB88-vdW": -0.12, "HSE06-D3(BJ)": -0.16, "ωB97M-V": -0.13}, "agreement": "The slab's 5 methods with dispersion disagree on the sign, and span 0.20 eV."}], "structure": {"about": "The full layer as r²SCAN+rVV10 relaxed it, in Å, without the hydrogens on carbon. The vacuum lies along +z.", "cell_in_the_plane": [[10.73, 0.0], [0.59, 10.85]], "molecules": ["Si 0.57 8.77 15.49; C -0.08 7.16 16.16; C 2.02 9.38 16.47; Cl -1.02 10.15 15.83", "Si 6.39 7.11 15.38; C 6.39 8.17 16.90; C 4.68 6.63 14.88; Cl 7.39 5.36 15.93", "Si 5.59 2.24 15.48; C 4.36 3.41 16.22; C 4.88 0.53 15.48; Cl 7.20 2.09 16.82"], "atoms_of_the_face_that_they_are_bonded_to": "N 0.89 8.75 13.84; N 6.22 2.73 13.95; N 7.28 7.87 14.13"}, "run_times": ["search for a layer's packing with the learned potential PET-MAD and D3(BJ), 5 runs (115 to 155 atoms): 407 to 506 s each on 32 vCPUs (AMD EPYC).", "r²SCAN+rVV10 relaxation, with the learned potential PET-MAD choosing the steps, 3 runs (105 to 123 atoms): 18 to 83 s each on 16 vCPUs (AMD EPYC, Intel Xeon).", "r²SCAN+rVV10 single point, with a search for lower electronic states, 7 runs (105 to 141 atoms): 40 to 93 s each on 16 vCPUs (AMD EPYC, Intel Xeon).", "anneals by molecular dynamics, and relaxations with a learned potential, and not DFT, 4 runs (114 to 141 atoms): 45 to 98 s each on one shared H100.", "r²SCAN+rVV10 start of a relaxation, with the learned potential PET-MAD choosing the steps, 20 runs (114 to 141 atoms): 23 to 141 s each on 16 vCPUs (AMD EPYC, Intel Xeon).", "r²SCAN+rVV10 relaxation of a molecule in the DFT code, with the learned potential PET-MAD choosing the steps, 2 runs (2 to 11 atoms): 38 to 42 s each on 8 vCPUs (Intel Xeon).", "r²SCAN+rVV10 single point of a molecule in the DFT code, with a search for lower electronic states, 2 runs (2 to 11 atoms): 37 to 67 s each on 8 vCPUs (Intel Xeon).", "search for a layer's weakest molecule with the learned potential PET-MAD and D3(BJ) (135 atoms): 58 s on 16 vCPUs (AMD EPYC).", "rev-vdW-DF2 single point, with a search for lower electronic states, 6 runs (105 to 141 atoms): 21 to 98 s each on 16 vCPUs (AMD EPYC, Intel Xeon).", "optB88-vdW single point, with a search for lower electronic states, 6 runs (105 to 141 atoms): 32 to 108 s each on 16 vCPUs (AMD EPYC, Intel Xeon).", "HSE06-D3(BJ) single point, with a search for lower electronic states (105 atoms): 17 s on one H200.", "ωB97M-V single point, with a search for lower electronic states (105 atoms): 17 s on one H200.", "HSE06-D3(BJ) single point, with a search for lower electronic states, 5 runs (114 to 141 atoms): 124 to 362 s each on 16 vCPUs (AMD EPYC, Intel Xeon).", "ωB97M-V single point, with a search for lower electronic states, 5 runs (114 to 141 atoms): 400 to 1,336 s each on 16 vCPUs (AMD EPYC, Intel Xeon).", "rev-vdW-DF2 single point of a molecule in the DFT code, with a search for lower electronic states, 2 runs (2 to 11 atoms): 18 to 42 s each on 8 vCPUs (AMD EPYC, Intel Xeon).", "optB88-vdW single point of a molecule in the DFT code, with a search for lower electronic states, 2 runs (2 to 11 atoms): 10 to 17 s each on 8 vCPUs (AMD EPYC).", "HSE06-D3(BJ) single point of a molecule in the DFT code, with a search for lower electronic states, 2 runs (2 to 11 atoms): 22 to 60 s each on 8 vCPUs (Intel Xeon).", "ωB97M-V single point of a molecule in the DFT code, with a search for lower electronic states, 2 runs (2 to 11 atoms): 25 to 172 s each on 8 vCPUs (AMD EPYC, Intel Xeon)."]}